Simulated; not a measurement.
{"step": "AlI3* → AlI2* + I*", "covered_by": "Me-amd*, 4 in the cell, or 2.2 a nm²", "abbreviations": {"Me-amd": "N,N'-dimethylacetamidinate, C4H9N2"}, "face": "θ-CuAl₂(001)", "about": "Part of a network of reactions for the thermal atomic layer deposition of CuAl2 on itself. The slab was cut from the crystal at rev-vdW-DF2's lattice (a = 6.044, c = 4.870 Å), and is 7.1 Å thick, with its lowest 55% of atoms held and Al outermost. In rev-vdW-DF2 it had the lowest surface energy of 29 endings of 9 low-index faces that aren't polar, each in its smallest cell, at chemical potentials midway between those of the film's equilibria with its two neighbouring solids. In rev-vdW-DF2's tests of this slab with Cl, CO and an adatom, a finer k-mesh than the energies' moved an energy of adsorption by up to 0.07 eV (5.8%), a wider cell (where the site was the same) by 0.02 eV (1.8%), and more held layers by 0.10 eV (8.0%), where the percentages are of those energies' mean size. The film is taken to be this form of the crystal, though it may grow in another, or be amorphous.", "method": "Plane-wave PAW DFT in our DFT code. rev-vdW-DF2 made the structures and vibrations, from starts that learned potentials proposed, and r²SCAN+rVV10, optB88-vdW and RPBE are single points on those structures. optB88-vdW is close kin to rev-vdW-DF2, so their agreement shows little. RPBE has no dispersion, so it binds large fragments too weakly, to the slab and to each other. A star marks what is adsorbed. Energies are electronic, with no zero-point energy unless they say so. PET-MAD ran with D3 dispersion. The slab is Al80Cu30, with its lowest 60 atoms held, in a cell of 1.83 nm² by 25 Å, with a dipole correction. Its k-mesh is 2×2 shifted for structures and 3×3 for energies, which are extrapolated from a Gaussian smearing of 0.2 eV. Each energy had a search for lower electronic states. rev-vdW-DF2's also tested for a magnet, and the other methods have spin only where it found one. In a bond or a structure the slab's atoms are marked (s) and the layer's (l), and z is from the slab's highest atom under the layer alone. Atoms count as bonded within 1.22 times the sum of their covalent radii plus 0.1 Å, and hollows of different stacking aren't told apart. Wavenumbers are with the slab held still, so by the reduced mass the stretch of a bond to one of its atoms is too low, by up to about half where that atom is much the lighter. The layer is held still too, so the stretch of a heavy atom's bond to one of its light atoms can be several times too low. The layer's copies are spectators, and whatever the equation names is added to them. Every structure has that same count, which stay whole on the slab but are arranged anew, and its energy is taken against the layer alone, as its own search arranged it, which needn't be the lowest way. What is added can squeeze the spectators into the rest of a small cell, which can cost more than on a wide face at this coverage. Only a metal atom that is added, bare or in a complex, may bond to spectators, and not if one of its ligands is their like. Any other bond to one counts as another species, and so as another step. Whether such a layer would form, or last at a process's temperature, isn't tested here. Each reactant and product is at its lowest found, in a cell of its own with the whole layer. But AlI3* was sought by landing the free molecule, so a lower form may lie behind a barrier. A path may pass through such a form, and the values still count from the given one.", "the_layer_alone_in_rev-vdW-DF2": {"copies_by_their_bonds": {"N to 1 Al (×2)": 4}}, "search": "The learned potential PET-MAD began 18 scans and 40 guesses with the bonds half made, tried tops in 64 further arrangements of the spectators, and refined the lowest. DFT tried 3 of its lowest paths, and a lower one may exist. Moves between sites, of the spectators too, are taken to be faster than the step.", "known_errors": ["Against 15 barriers of small molecules on Ru, Rh, Ir and NiAl, derived from measurements (three are those of functionals that match molecular beams, one of them RPBE), the mean absolute error was 0.41 eV (46% of the mean size) in rev-vdW-DF2, 0.50 (55%) in r²SCAN+rVV10, 0.35 (39%) in optB88-vdW and 0.16 (18%) in RPBE. On average rev-vdW-DF2 put the 7 from the gas 0.56 eV (77%) too low, the 5 splittings on the surface 0.29 eV (31%) too low and the 3 recombinations 0.28 eV (22%) too high. In rev-vdW-DF2, 29 differences between them of over 0.2 eV (0.87 on average) were 58% off, and 86% had the right sign. So rev-vdW-DF2 missed our pass mark (0.2 eV and 25%, with differences under 50% off and 85% right in sign). RPBE met it. Trends between faces are barely tested. No measured case had a halogen, a precursor or a large ligand, or was on Mo or a silicide.", "In all 26 whole reactions that were checked against tabulated enthalpies (of metal halides, carbonyls and RuO₄), all four methods put the way from the gaseous precursor to the film too far uphill, by a mean 1.6 to 1.9 eV a molecule (47% to 57% of the mean size). Their spread doesn't show this error, and how it's shared among the steps is unknown.", "That check is of clean faces. Among spectators only two values were checked, water's binding among O on Ru and CO's barrier to burning among O on Rh (with 0.44 of a layer, against the measured 0.5), and the mean absolute error was 0.18 eV (20% of the mean size) in rev-vdW-DF2, 0.33 (37%) in r²SCAN+rVV10, 0.18 (21%) in optB88-vdW and 0.27 (30%) in RPBE. These are too few for a pass.", "A lower arrangement may exist. A fragment that is no step's reactant has seldom had such a start.", "Of 161 random states and tops on covered faces, a search twice as long from another seed found one lower by over 0.1 eV for 29 (18%), by 1.12 eV at most, and only a higher one for 25. It found one for 1 of the 2 that had none.", "In 14 random cases with no spin in the narrower cells, VASP's r²SCAN+rVV10 gave the saddles' heights over their two ends within 0.008 eV of this program's on average (1.0% of their mean size), and 0.04 eV at worst."], "outcome": "The top is a saddle that was converged on DFT's forces, with a negative curvature along its mode. DFT relaxations from its two sides gave the structures before and after it. Those could stop at 0.05 eV/Å, so either may be a shelf and no true minimum.", "top_above_the_reactants_eV": {"covered": {"rev-vdW-DF2": 0.39, "r²SCAN+rVV10": 0.37, "optB88-vdW": 0.45, "RPBE": 0.64, "range": "0.27 eV, 58% of their mean size (0.08 eV without RPBE)"}}, "top_above_the_free_molecule_eV": {"covered": {"rev-vdW-DF2": -2.13, "r²SCAN+rVV10": -2.21, "optB88-vdW": -2.33, "RPBE": -0.02, "range": "2.31 eV, 138% of their mean size (0.20 eV without RPBE)", "signs": "too near zero to tell"}, "clean": {"rev-vdW-DF2": -2.08, "r²SCAN+rVV10": -1.95, "optB88-vdW": -2.14, "RPBE": -1.04}}, "rise_of_the_top_from_the_clean_face_eV": {"r²SCAN+rVV10": -0.26, "optB88-vdW": -0.19, "RPBE": 1.02, "signs": "differ, but only by RPBE's"}, "entrance": "PET-MAD pressed the molecule through the layer onto the slab and lifted it off in several ways, and DFT relaxed only the highest point of the lowest one or two, with the height of its centre held and springs that keep its bonds from stretching far, which can raise it. A point whose layer then moved by over 0.8 Å is passed over, so the easiest way in may be lower. It lay 4.9 Å from the slab, and at -0.70 eV against the free molecule in rev-vdW-DF2. So no clear barrier over the gas was seen, but the potential may hide one further in. The layer moved by up to 0.4 Å in that relaxation, so a point further in may lie higher.", "rates": {"about": "By transition-state theory, at kT/h over the highest in free energy of the top and the two sides, with no tunnelling, diffusion or count of equivalent paths. Where two fragments meet, a constant is per site, and is to be multiplied by both coverages. The adsorbate's atoms vibrate harmonically on a rigid slab, with imaginary modes and those under 50 cm⁻¹ raised to that, which understates the entropy of what is loosely bound. They leave out the layer's own vibrations and the entropy of its arrangements. The products apart have no energy here, so no rise to them is counted.", "°C": [200, 300, 400], "forward": {"rev-vdW-DF2_zero_point_change_to_the_top_eV": -0.01, "rev-vdW-DF2_prefactor_over_the_top_at_300_°C_per_s": "3.2e+12", "log10_rate_constant_per_s": {"rev-vdW-DF2": [8.4, 9.1, 9.7], "r²SCAN+rVV10": [8.7, 9.3, 9.8], "optB88-vdW": [7.8, 8.7, 9.3], "RPBE": [5.8, 7.0, 7.8], "range": [2.9, 2.3, 2.0], "range_without_RPBE": [0.9, 0.6, 0.5]}}, "from_the_gas": {"about": "Of an ideal gas that is trapped at every collision, and then either leaves or takes this step, on 15 sites a nm². It assumes a free way to where the path begins, which may be a ready hole in the layer, so the real chance may be orders of magnitude lower.", "collisions_per_site_and_s_at_10_Pa": [4000.0, 3600.0, 3400.0], "log10_chance_per_collision_if_the_way_in_is_free": {"rev-vdW-DF2": [0.0, 0.0, 0.0], "r²SCAN+rVV10": [0.0, 0.0, 0.0], "optB88-vdW": [0.0, 0.0, 0.0], "RPBE": [-4.8, -4.6, -4.5], "range": [4.8, 4.6, 4.5], "range_without_RPBE": [0.0, 0.0, 0.0]}}}, "in_rev-vdW-DF2": {"apart": {"AlI3*": "Al to 1 Al; I to 1 Al"}, "along_the_path": {"before": {"eV_against_the_top_on_the_structures_mesh": -0.2, "parting_Al1–I3_Å": 2.67, "bonded": "Al to 1 Al; I to 1 Al"}, "top": {"eV_against_the_top_on_the_structures_mesh": 0.0, "parting_Al1–I3_Å": 3.42, "bonded": "Al to 1 Al; I to 1 Al (×2)"}, "after": {"eV_against_the_top_on_the_structures_mesh": -0.29, "parting_Al1–I3_Å": 4.45, "bonded": "Al to 2 Al; I to 1 Al (×2)"}}, "at_the_top": {"bonds_to_the_slab_Å": {"Al1–Al(s)": [2.52], "I2–Al(s)": [2.95], "I3–Al(s)": [2.79]}, "own_bonds_Å": {"Al1–I2": 2.67, "Al1–I4": 2.61}, "bader_charge_e": -1.4, "bader_charges_e": {"Al1": 0.74, "I2": -0.72, "I3": -0.68, "I4": -0.73}, "work_function_eV": {"the_layer_alone": 2.29, "with_it": 3.17}, "wavenumbers_cm-1": "82i 29 38 43 48 53 57 75 85 88 260 330", "to_the_nearest_spectators_Å": ["I2–H(l) 3.05", "I3–C(l) 3.48", "I3–N(l) 3.67"], "structure_Å": "Al1 0.00 0.00 2.09; I2 2.09 -1.55 2.71; I3 2.40 2.37 2.67; I4 -1.55 -0.23 4.17; Al(s) -0.21 0.97 -0.23; Al(s) 2.09 -1.60 -0.25; Al(s) 2.03 2.86 -0.05; H(l) 0.88 -4.26 2.05; C(l) 0.07 4.96 2.49; N(l) 5.76 3.62 1.87"}}, "notes": ["Some of the clean face's values are from a cell of another width.", "The clean face's top is no saddle."], "run_times": ["a search for a fragment's layers with the learned potential PET-MAD (230 atoms): 6,052 s on 16 vCPUs (AMD EPYC).", "anneals by molecular dynamics, and relaxations with a learned potential, and not DFT (170 atoms): 183 s on one shared H100.", "relaxations with a learned potential, and not DFT (170 atoms): 3 s on one shared H100.", "rev-vdW-DF2 relaxation of a slab in our DFT code, 5 runs (170 atoms): 210 to 561 s each on 16 vCPUs (AMD EPYC).", "rev-vdW-DF2 single point on a slab in our DFT code, with a search for lower electronic states, 4 runs (170 to 174 atoms): 59 to 435 s each on 16 vCPUs (AMD EPYC, Intel Xeon).", "a search for a fragment's poses with the learned potential PET-MAD (114 atoms): 741 s on 16 vCPUs (AMD EPYC).", "a search for a step's saddles with the learned potential PET-MAD, 2 runs (114 to 174 atoms): 907 to 2,817 s each on 16 vCPUs (AMD EPYC, Intel Xeon).", "a search for a fragment's poses among spectators with the learned potential PET-MAD (174 atoms): 2,388 s on 16 vCPUs (Intel Xeon).", "rev-vdW-DF2 search for a saddle and its ends in our DFT code, with the learned potential PET-MAD choosing the steps (174 atoms): 1,118 s on 16 vCPUs (AMD EPYC).", "r²SCAN+rVV10 single point on a slab in our DFT code, with a search for lower electronic states, 2 runs (170 to 174 atoms): 474 to 717 s each on 16 vCPUs (Intel Xeon).", "optB88-vdW single point on a slab in our DFT code, with a search for lower electronic states, 2 runs (170 to 174 atoms): 120 to 205 s each on 16 vCPUs (Intel Xeon).", "RPBE single point on a slab in our DFT code, with a search for lower electronic states, 2 runs (170 to 174 atoms): 101 to 105 s each on 16 vCPUs (Intel Xeon).", "rev-vdW-DF2 force constants of an adsorbate by finite differences in our DFT code (174 atoms): 484 s on 16 vCPUs (AMD EPYC)."]}